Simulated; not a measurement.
{"formula": "KBiCu2S3", "space_group": "P-1", "property": "electric field gradients and quadrupole couplings", "method": {"name": "r²SCAN", "program": "dft", "known_error": "In our tests on 74 crystals, 83 quadrupole couplings of various elements lay typically 10% from the measured ones, and within 25% four times in five, though small ones can be far off."}, "notes": ["The gradients are for atoms at rest. Vzz is the tensor's principal value of largest size. A coupling is the size of eQVzz/h, for the isotope's tabulated quadrupole moment Q (Stone, IAEA, INDC(NDS)-0833, 2021, and for Bi arXiv:2503.19488). A site's number counts its element's sites in the structure's order. The gradients are calculated with harder PAW data than usual, which can change the gradients at elements other than Bi by about a tenth.", "Spin–orbit coupling is left out, which can move the gradients at and beside Bi. In our tests it moved some heavy elements' by next to nothing, and Bi's in Bi₂Se₃ by over half.", "The remaining notes are on the crystal's structure and ground state.", "r²SCAN puts Cu's and Ag's filled d levels too high, so such a compound's gap is typically 0.6 to 1.1 eV too narrow, and can close.", "With spin–orbit coupling a gap in r²SCAN is usually too narrow, so it needn't be nearer the real one than the gap without."], "caution": "The crystal's structure or ground state is in some doubt; see the notes after the results.", "structure": {"cell": {"a": 6.469, "b": 9.231, "c": 10.506, "alpha": 89.94, "beta": 90.67, "gamma": 90.91}, "sites": [["K", "2i", 0.1971, 0.4237, 0.1351], ["K", "2i", 0.298, 0.5663, 0.6255], ["Bi", "2i", 0.0328, 0.8164, 0.3519], ["Bi", "2i", 0.4678, 0.96, 0.8476], ["Cu", "2i", 0.0081, 0.8704, 0.6731], ["Cu", "2i", 0.0773, 0.8383, 0.0418], ["Cu", "2i", 0.4226, 0.1613, 0.5338], ["Cu", "2i", 0.4769, 0.2786, 0.8649], ["S", "2i", 0.1282, 0.0687, 0.1382], ["S", "2i", 0.1344, 0.3163, 0.8423], ["S", "2i", 0.1569, 0.2967, 0.4477], ["S", "2i", 0.3394, 0.9273, 0.6158], ["S", "2i", 0.3463, 0.714, 0.9484], ["S", "2i", 0.385, 0.6874, 0.3298]], "relaxed_in": "r²SCAN", "starting_structure": "a calculated one from the Materials Project"}, "values": {"sites": {"K1": {"Vzz_1e21_V_per_m2": -1.43, "asymmetry": 0.14, "isotope": "39K", "quadrupole_coupling_size_MHz": 2.09, "highest_NQR_line_MHz": 1.05}, "K2": {"Vzz_1e21_V_per_m2": -1.18, "asymmetry": 0.33, "isotope": "39K", "quadrupole_coupling_size_MHz": 1.72, "highest_NQR_line_MHz": 0.874}, "Bi1": {"Vzz_1e21_V_per_m2": -32.8, "asymmetry": 0.46, "Vzz_axis": "at 55° to its shortest bond (to S)", "isotope": "209Bi", "quadrupole_coupling_size_MHz": 334, "highest_NQR_line_MHz": 54.8}, "Bi2": {"Vzz_1e21_V_per_m2": -38.5, "asymmetry": 0.39, "Vzz_axis": "at 56° to its shortest bond (to S)", "isotope": "209Bi", "quadrupole_coupling_size_MHz": 393, "highest_NQR_line_MHz": 64.7}, "Cu1": {"Vzz_1e21_V_per_m2": 10.8, "asymmetry": 0.13, "isotope": "63Cu", "quadrupole_coupling_size_MHz": 57.4, "highest_NQR_line_MHz": 28.8}, "Cu2": {"Vzz_1e21_V_per_m2": 3.59, "asymmetry": 0.34, "isotope": "63Cu", "quadrupole_coupling_size_MHz": 19.1, "highest_NQR_line_MHz": 9.74}, "Cu3": {"Vzz_1e21_V_per_m2": 3.12, "asymmetry": 0.18, "isotope": "63Cu", "quadrupole_coupling_size_MHz": 16.6, "highest_NQR_line_MHz": 8.35}, "Cu4": {"Vzz_1e21_V_per_m2": 12.0, "asymmetry": 0.01, "isotope": "63Cu", "quadrupole_coupling_size_MHz": 63.8, "highest_NQR_line_MHz": 31.9}, "S1": {"Vzz_1e21_V_per_m2": 8.28, "asymmetry": 0.47, "isotope": "33S", "quadrupole_coupling_size_MHz": 13.9, "highest_NQR_line_MHz": 7.2}, "S2": {"Vzz_1e21_V_per_m2": 9.2, "asymmetry": 0.37, "isotope": "33S", "quadrupole_coupling_size_MHz": 15.4, "highest_NQR_line_MHz": 7.89}, "S3": {"Vzz_1e21_V_per_m2": 6.11, "asymmetry": 0.39, "isotope": "33S", "quadrupole_coupling_size_MHz": 10.3, "highest_NQR_line_MHz": 5.26}, "S4": {"Vzz_1e21_V_per_m2": 8.43, "asymmetry": 0.58, "isotope": "33S", "quadrupole_coupling_size_MHz": 14.1, "highest_NQR_line_MHz": 7.45}, "S5": {"Vzz_1e21_V_per_m2": 7.88, "asymmetry": 0.08, "isotope": "33S", "quadrupole_coupling_size_MHz": 13.2, "highest_NQR_line_MHz": 6.62}, "S6": {"Vzz_1e21_V_per_m2": 7.39, "asymmetry": 0.41, "isotope": "33S", "quadrupole_coupling_size_MHz": 12.4, "highest_NQR_line_MHz": 6.37}}}, "ground_state": {"method": "r²SCAN", "program": "dft", "energy_above_hull_meV_per_atom": 35, "magnetic_order": "none"}, "notes_on_the_results": {"notes": ["By Löwdin's projections, Bi1's p orbital along the axis of Vzz holds 0.92 electrons, and the two across it 0.74 each on average; Bi2's p orbital along the axis of Vzz holds 0.96 electrons, and the two across it 0.76 each on average. These counts move charge from anions to cations, so they compare only between sites with like neighbours, and to about 0.03 electron. In our tests an imbalance of under 0.2 electron followed the gradient poorly.", "The remaining notes are on the crystal's structure and ground state.", "The ground state's band edges weren't searched for again with spin–orbit coupling, so its gap with that may be too wide."]}, "run_times": {"this_property": ["r²SCAN single point with electric field gradients (28 atoms, 60 k-points, 800 eV cutoff): 98 s on 16 vCPUs (AMD EPYC).", "r²SCAN single point (28 atoms, 60 k-points): 41 s on 16 vCPUs (AMD EPYC).", "Together these used 37 vCPU-minutes."]}}